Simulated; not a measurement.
{"formula": "Ca4Bi2O", "space_group": "I4/mmm", "property": "orbital make-up of the electronic states", "method": {"name": "r²SCAN+rVV10, with Löwdin's projections of the states", "program": "our DFT code", "known_error": "In our tests on 61 crystals, our DFT code and VASP agreed within 0.05 eV on a centre and 1 point on a share nine times in ten, but another choice of orbitals often changes a share by 10 to 60% of itself, and typically moves a centre by 0.1 eV, or by 0.3 for an early metal's d and 0.7 for a metal's p."}, "notes": ["Our DFT code projects the states on free atoms' orbitals, made orthogonal by Löwdin's method, and our own script averages over energy, so counts and shares are approximate.", "A shell's centre is the mean energy of the middle 80% of its filled states, over all its element's atoms, and its marks are the means around their 10% and 90% points. Its count includes its share of the bonds, so a formally empty shell has one too.", "What a shell has below the lowest energy that is counted, as in the 2s bands of N, O and F, is left out, so its count can be short.", "Energies are from the valence-band top, and states are counted down to −12 eV, or −17 for Bi 6s. A shell may have gaps between its marks, so its centre is a mean and needn't be a level. Weight in a distant band can pull a mark far out, and the centre too.", "The shares of the highest filled and the lowest empty state are means over any states that are degenerate with them. Those within 0.3 eV can differ, since a flatter band nearby can outweigh that state.", "The rest of the states lies in shells that aren't named, such as most elements' outer s, or in no orbital, as between the atoms. Most metals' empty p shells aren't projected on, so their neighbours' counts and shares take in part of that weight.", "The empty d shell of Ca is projected on for the shares, and not for the counts.", "The d shell of Ca is wide enough to take in part of the neighbours' states, so its weight in the filled states can be too high.", "These states are calculated without spin–orbit coupling, which would split Bi 6p.", "The remaining notes are on the crystal's structure and ground state.", "Without spin–orbit coupling, the gap in r²SCAN+rVV10 of a compound of Pb, Bi or Po can be far wider than the real one, as it is in PbTe and Bi₂Te₃.", "With spin–orbit coupling a gap in r²SCAN+rVV10 is usually too narrow, so it needn't be nearer the real one than the gap without."], "structure": {"cell": {"a": 4.714, "c": 16.432}, "sites": [["Ca", "4c", 0, 0.5, 0], ["Ca", "4e", 0, 0, 0.1632], ["Bi", "4e", 0, 0, 0.3594], ["O", "2a", 0, 0, 0]], "relaxed_in": "r²SCAN+rVV10", "starting_structure": "a calculated one from the Open Quantum Materials Database"}, "values": {"filled_shells": {"Bi 6s": {"electrons_per_atom": 1.8, "centre_eV": -10.14, "lower_mark_eV": -10.4, "upper_mark_eV": -9.7}, "Bi 6p": {"electrons_per_atom": 5.0, "centre_eV": -1.56, "lower_mark_eV": -2.6, "upper_mark_eV": -0.8}, "O 2p": {"electrons_per_atom": 5.4, "centre_eV": -3.99, "lower_mark_eV": -4.4, "upper_mark_eV": -3.0}}, "shares_within_0.3_eV_of_the_valence_band_top_percent": {"Bi 6p": 81, "Ca 3d": 12, "O 2p": 4, "the rest": 3}, "shares_within_0.3_eV_of_the_conduction_band_bottom_percent": {"Ca 3d": 84, "Bi 6p": 3, "Bi 6s": 1, "the rest": 12}, "shares_of_the_highest_filled_state_percent": {"Bi 6p": 87, "Ca 3d": 6, "O 2p": 4, "the rest": 2}, "shares_of_the_lowest_empty_state_percent": {"Ca 3d": 90, "the rest": 10}}, "ground_state": {"method": "r²SCAN+rVV10", "program": "our DFT code", "energy_above_hull_meV_per_atom": 0, "magnetic_order": "none"}, "notes_on_the_results": {"notes": ["The remaining notes are on the crystal's structure and ground state.", "The crystal's relaxation began in space group I4mm with 7 atoms in the primitive cell, and ended within 0.03 Å of the higher symmetry of space group I4/mmm."]}, "run_times": {"this_property": ["Our DFT code, r²SCAN+rVV10 single point with density of states, 2 runs (7 atoms, 6×6×6 k-mesh, 12×12×12 k-mesh for the density of states): 18 to 20 s each on 16 vCPUs (AMD EPYC).", "Of these, the runs added for the analysis of the shells (methods run: r²SCAN+rVV10) used 4.8 vCPU-minutes.", "Of these, the runs added for the analysis of the band edges (methods run: r²SCAN+rVV10) used 5.3 vCPU-minutes.", "A calculation may also rest on runs that weren't added for it."]}}